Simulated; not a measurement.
{"formula": "MnFe15", "space_group": "Pm-3m", "property": "magnetocrystalline anisotropy and orbital moments", "method": {"name": "r²SCAN with spin–orbit coupling, by second variation with a local stand-in for r²SCAN's exchange–correlation kernel in the spins' response", "program": "dft", "known_error": "We haven't tested its orbital moments against measurements."}, "notes": ["In the calculated order, spins are parallel out to 2.49 Å, and opposed in all of the Fe4–Mn pairs at 2.51 Å and in none of the Fe4–Fe4 pairs at 2.83 Å. An element's sites are numbered as they come in the structure. The real crystal's pattern can be another.", "Orbital moments are means over a site's atoms, within atomic spheres, in second variation, and positive where parallel to the atom's spin.", "The finest k-mesh has 256 points, with 110 empty bands and a smearing of 0.1 eV.", "The remaining notes are on the crystal's structure and ground state.", "r²SCAN puts the magnetic metals Cr, Fe and Co too low in energy beside many of their compounds, so one that has been made can seem unstable, most of all where that element is among its competing phases.", "r²SCAN can give a metal moments that are too large, or that the real one lacks, and can choose the wrong order."], "values": {"anisotropy_constant_MJ_per_m3": null, "spin_magnetisation_T": 2.19, "orbital_moments_μB": {"spins along a": {"Mn": 0.003, "Fe1": 0.037, "Fe2": 0.039, "Fe3": 0.038, "Fe4": 0.039}}}, "structure": {"cell": {"a": 5.732}, "sites": [["Mn", "1a", 0, 0, 0], ["Fe", "1b", 0.5, 0.5, 0.5], ["Fe", "3c", 0, 0.5, 0.5], ["Fe", "3d", 0.5, 0, 0], ["Fe", "8g", 0.2528, 0.2528, 0.2528]], "relaxed_in": "r²SCAN", "starting_structure": "a guess, made by putting other elements into another crystal's structure, and relaxing or resizing it with learned potentials"}, "ground_state": {"method": "r²SCAN", "program": "dft", "energy_above_hull_meV_per_atom": 25, "magnetic_order": "ferrimagnetic"}, "notes_on_the_results": {"notes": ["Spin–orbit coupling is added to the collinear state by second variation. In r²SCAN the spin moments within atomic spheres are Mn −3.42, Fe1 2.84, Fe2 2.80, Fe3 2.65, Fe4 2.73 μB.", "The crystal and its order are cubic, so to second order in the coupling no direction is favoured. The fourth-order constant that is left isn't calculated. In a metal it is usually some hundredths of a MJ/m³, but can be much more where an atom has a large orbital moment."]}, "run_times": {"this_property": ["r²SCAN single point with force-theorem magnetic anisotropy (16 atoms, 256 k-points, spin-polarised): 45 s on 16 vCPUs (AMD EPYC)."]}}